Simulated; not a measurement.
{"formula": "Y4RuCu2Zn", "space_group": "R-3m", "property": "plasma frequency and Fermi velocity", "method": {"name": "r²SCAN", "program": "The DFT code and BoltzTraP2 26.3.1", "known_error": "In our tests on 28 metals, its plasma frequencies missed the measured ones by 13% in the median and were mostly too high, most of all in the magnets Fe and FeSn, at 1.7 and 2.6 times the measured."}, "notes": ["BoltzTraP2 interpolated the bands from 968 irreducible k-points. The sums over the Fermi surface are at 300 K, without spin–orbit coupling. The plasma frequency is Drude's, unscreened. All electrons are taken to have one mean free path λ, which isn't calculated. Correlations that make electrons heavier are left out."], "values": {"plasma_frequency_eV": 4.3, "rms_fermi_velocity_1e5_m_per_s": 4.89, "resistivity_times_mean_free_path_1e-16_ohm_m2": 13.5, "lowest_plasma_frequency_eV": 4.25, "highest_plasma_frequency_eV": 4.33, "resistivity_times_mean_free_path_along_best_axis_1e-16_ohm_m2": 13.3, "resistivity_times_mean_free_path_along_worst_axis_1e-16_ohm_m2": 14.0}, "structure": {"cell": {"a": 4.917, "c": 23.98}, "sites": [["Y", "6c", 0, 0, 0.1205], ["Y", "6c", 0, 0, 0.3712], ["Ru", "3a", 0, 0, 0], ["Cu", "6c", 0, 0, 0.2476], ["Zn", "3b", 0, 0, 0.5]], "relaxed_in": "r²SCAN", "starting_structure": "a calculated one from the Alexandria database"}, "ground_state": {"method": "r²SCAN", "program": "dft", "energy_above_hull_meV_per_atom": 10, "magnetic_order": "none"}, "notes_on_the_results": {"notes": ["The plasma frequency is 4.33 eV in the ab plane and 4.25 along c, with a root mean square of 4.30. On their own k-mesh, these sums have 0.62 states per eV and atom at the Fermi level.", "The resistivity times λ is 13.3 × 10⁻¹⁶ Ω m² in the ab plane and 14.0 along c, with a harmonic mean of 13.5."]}, "run_times": {"this_property": ["r²SCAN single point with band energies, 2 runs (8 atoms, 256 k-points): 13 s (bands at 58 k-points) and 17 s (bands at 132 k-points) on 4 vCPUs (AMD EPYC).", "r²SCAN single point with band energies, 5 runs (8 atoms, 256 k-points): from 10 s (bands at 320 k-points) to 18 s (bands at 968 k-points) on 16 vCPUs (AMD EPYC), summing to 66 s.", "BoltzTraP2, band interpolation and Boltzmann transport, 4 runs (8 atoms, 5 bands): from 5 s (132 irreducible k-points) to 9 s (968 irreducible k-points) on 4 vCPUs (AMD EPYC), summing to 26 s.", "Together these used 21 vCPU-minutes."]}}